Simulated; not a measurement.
{"formula": "SrSeF", "space_group": "Immm", "property": "relaxed structure and formation energy", "method": {"name": "r²SCAN", "program": "dft", "known_error": "On oxides and halides in our tests, it missed measured formation enthalpies by 0.07 eV per atom and volumes by 1% on average. Its competing phases and elements may have used any of our builds. Put on one zero, their energies agreed within 0.13 meV per atom in nine of ten, but about one magnetic run in fifty ended in another state."}, "notes": ["A learned potential took the relaxation's first steps, and DFT finished it. No distortion of lower symmetry was looked for, except any that an order of spins or orbitals brings, so the crystal may be unstable against one.", "The hull is built from a list of measured and predicted phases of these elements, in the same method. Most of those were relaxed by a learned potential and then loosely by DFT, which in a few left the potential's cell as it was.", "The formation energy is relative to fcc Sr (ferromagnetic in r²SCAN, unlike the real metal; the moments lower that metal by about 8 meV per Sr atom), trigonal Se and F₂ molecules.", "Our list of phases has no other structure of this formula, so none was compared."], "caution": "Some of these results are doubtful; see the notes after them.", "structure": {"cell": {"a": 4.136, "b": 5.139, "c": 12.513}, "sites": [["Sr", "4i", 0, 0, 0.3383], ["Se", "4g", 0, 0.2296, 0], ["F", "4j", 0.5, 0, 0.2319]], "relaxed_in": "r²SCAN", "before_relaxation": {"source": "a calculated one from the Alexandria database", "space_group": "Immm", "cell": {"a": 4.045, "b": 5.218, "c": 13.222}, "sites": [["Sr", "4i", 0, 0, 0.3409], ["Se", "4g", 0, 0.2446, 0], ["F", "4j", 0.5, 0, 0.2346]]}}, "values": {"formation_energy_eV_per_atom": -2.801, "energy_above_hull_meV_per_atom": 111, "cohesive_energy_eV_per_atom": 4.53, "band_gap_eV": 0.0, "states_at_fermi_level_per_eV_per_atom": 0.07, "unenhanced_sommerfeld_coefficient_mJ_per_K2_per_mol_of_atoms": 0.17, "density_g_per_cm3": 4.64, "volume_Å3_per_atom": 22.16, "magnetic_order": "none", "dimensions_of_bonding": 3, "is_polar": false, "nearest_neighbours_Å": {"Se–Se": 2.36, "Sr–F": 2.46}, "neighbours": {"Sr": "4 F (2 at 2.46 and 2 at 2.72 Å) and 4 Se at 3.21 Å", "Se": "2 Se at 2.36 and 2.78 Å (180° apart) and 4 Sr at 3.21 Å", "F": "4 Sr (2 at 2.46 and 2 at 2.72 Å)"}, "shortest_distances_of_other_pairs_Å": {"Sr–Sr": 3.97}, "lowest_mixture_of_other_formulas": [{"formula": "SrF2", "space_group": "Fm-3m", "share_of_atoms": 0.5, "formation_energy_eV_per_atom": -4.24, "structure_is_from": "the Materials Project"}, {"formula": "SrSe", "space_group": "Fm-3m", "share_of_atoms": 0.333, "formation_energy_eV_per_atom": -2.376, "structure_is_from": "the Materials Project"}, {"formula": "Se", "share_of_atoms": 0.167}], "energy_above_that_mixture_meV_per_atom": 111}, "notes_on_the_results": {"notes": ["The states at the Fermi level are averaged over about 0.1 eV. Its bands overlap so little that this average may be what gives it most of them, so they and the Sommerfeld coefficient are only rough.", "Through its 4 Se and 4 F, Sr shares faces with 3 Sr, edges with 6 Sr, and corners with 2 Sr.", "No moments survive from a start with parallel spins.", "Any gap is under 0.05 eV, as the valence and conduction bands touch or nearly do.", "Its bands, in r²SCAN, touch or overlap only slightly, and that functional can close a real gap."]}, "run_times": {"relaxation_and_ground_state": ["The learned potential PET-MAD, first guess at the structure, which DFT may not use (6 atoms): 18 s on 4 vCPUs (AMD EPYC).", "r²SCAN single point, 4 runs (6 atoms): from 7 s (240 k-points, light settings) to 22 s (648 k-points) on 4 vCPUs (AMD EPYC), summing to 52 s.", "r²SCAN relaxation (6 atoms, 320 k-points, 7 steps): 21 s on 4 vCPUs (AMD EPYC).", "r²SCAN single point with band energies, 2 runs (6 atoms, 320 k-points): 9 s (bands at 249 k-points) and 14 s (bands at 915 k-points) on 16 vCPUs (AMD EPYC).", "r²SCAN single point with band energies (6 atoms, 320 k-points, bands at 11 k-points): 9 s on 4 vCPUs (AMD EPYC).", "Together these used 13 vCPU-minutes."]}}